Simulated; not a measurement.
{"formula": "S5I2O18", "space_group": "C2/c", "property": "orbital make-up of the electronic states", "method": {"name": "r²SCAN+rVV10, with Löwdin's projections of the states", "program": "our DFT code", "known_error": "In our tests on 61 crystals, our DFT code and VASP agreed within 0.05 eV on a centre and 1 point on a share nine times in ten, but another choice of orbitals often changes a share by 10 to 60% of itself, and typically moves a centre by 0.1 eV, or by 0.3 for an early metal's d and 0.7 for a metal's p."}, "notes": ["Our DFT code projects the states on free atoms' orbitals, made orthogonal by Löwdin's method, and our own script averages over energy, so counts and shares are approximate.", "A shell's centre is the mean energy of the middle 80% of its filled states, over all its element's atoms, and its marks are the means around their 10% and 90% points. Its count includes its share of the bonds, so a formally empty shell has one too.", "Energies are from the valence-band top, and states are counted down to −12 eV. A shell may have gaps between its marks, so its centre is a mean and needn't be a level. Weight in a distant band can pull a mark far out, and the centre too.", "The shares of the highest filled and the lowest empty state are means over any states that are degenerate with them. Those within 0.3 eV can differ, since a flatter band nearby can outweigh that state.", "The rest of the states lies in shells that aren't named, such as most elements' outer s, or in no orbital, as between the atoms.", "These states are calculated without spin–orbit coupling, which would split I 5p.", "The remaining notes are on the crystal's structure and ground state.", "The gap in r²SCAN+rVV10 is typically 20 to 30% too narrow, by our tests."], "caution": "Some of these results are doubtful; see the notes after them.", "values": {"filled_shells": {"S 3p": {"electrons_per_atom": 1.3, "centre_eV": -6.29, "lower_mark_eV": -10.1, "upper_mark_eV": -2.9}, "I 5p": {"electrons_per_atom": 3.3, "centre_eV": -2.86, "lower_mark_eV": -8.4, "upper_mark_eV": -0.1}, "O 2p": {"electrons_per_atom": 4.7, "centre_eV": -3.1, "lower_mark_eV": -7.2, "upper_mark_eV": -0.8}}, "shares_within_0.3_eV_of_the_valence_band_top_percent": {"I 5p": 53, "O 2p": 43, "S 3p": 1, "the rest": 3}, "shares_within_0.3_eV_of_the_conduction_band_bottom_percent": {"I 5p": 56, "O 2p": 27, "S 3p": 2, "the rest": 15}, "shares_of_the_highest_filled_state_percent": {"I 5p": 53, "O 2p": 44, "the rest": 3}, "shares_of_the_lowest_empty_state_percent": {"I 5p": 56, "O 2p": 26, "S 3p": 2, "the rest": 17}}, "structure": {"cell": {"a": 28.927, "b": 5.513, "c": 9.056, "beta": 103.72}, "sites": [["S", "4e", 0, 0.183, 0.25], ["S", "8f", 0.0821, 0.1098, 0.7781], ["S", "8f", 0.2098, 0.456, 0.8271], ["I", "8f", 0.1434, 0.2993, 0.5095], ["O", "8f", 0.0303, 0.3059, 0.373], ["O", "8f", 0.0303, 0.0042, 0.6756], ["O", "8f", 0.0757, 0.1774, 0.9238], ["O", "8f", 0.0897, 0.3062, 0.6789], ["O", "8f", 0.1148, 0.0956, 0.2785], ["O", "8f", 0.1767, 0.4656, 0.1681], ["O", "8f", 0.1913, 0.2422, 0.88], ["O", "8f", 0.2006, 0.3147, 0.4232], ["O", "8f", 0.2418, 0.0232, 0.1789]], "relaxed_in": "r²SCAN+rVV10", "starting_structure": "a calculated one from the Materials Project"}, "ground_state": {"method": "r²SCAN+rVV10", "program": "our DFT code", "energy_above_hull_meV_per_atom": 0, "magnetic_order": "none"}, "notes_on_the_results": {"notes": ["What a shell has below the lowest energy that is counted, as in the 2s bands of N, O and F, is left out, so its count can be short. That limit may run through a band here, so the marks and centres of S 3p may depend on it."]}, "run_times": {"this_property": ["Our DFT code, r²SCAN+rVV10 single point with density of states (50 atoms, 75 k-points, 700-point k-mesh for the density of states): 5.0 min on 16 vCPUs (AMD EPYC)."]}}